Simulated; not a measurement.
{"material": "amorphous SiO₂/largely crystalline HfO₂ with an oxide layer of 50% Ra and 50% Th", "family": "dipole layers between amorphous silica and largely crystalline hafnia", "design": {"dopant": "Ra", "codopant": "Th", "share": 50}, "added_cations_1e14_per_cm2": {"Ra": 3.63, "Th": 3.63}, "method": "Learned potentials made this structure. NEP89 quenched the two films, and PET-MAD relaxed them, and then, with every mass set to 25 u, melted the middle of the stack at 5000 K, held it at 3200 K for 4.5 ps, cooled it to 1400 K in 9 ps and then to 100 K, and relaxed it. r²SCAN at 500 eV (PAW, Γ point, dipole correction) then relaxed it for up to 12 steps, towards 0.12 eV/Å. Atoms tagged 0 stayed where the potentials put them, and those tagged 2 moved as one body. The undoped stacks' and crystalline oxides' values were calculated beforehand in the DFT code, with the same PAW files. A threshold shift is the vacuum step of a blank, which is the same stack with a layer of HfO₂, less this stack's.", "check_against_measurements": "This method missed its check: for six elements, differences between mean shifts were 0.32 V off, where 0.25 was allowed and predicting no change gives 0.44. That supports a large change's direction, and not its size. The other quantities are unchecked. No measured shift was compared for Ra. No measured shift was compared for Th.", "limits": "There is no silicon channel, gate metal or fixed charge, and the layer was put at the interface by hand. The potentials have no explicit long-range electrostatics. PET-MAD's energies favour large dipoles more than r²SCAN's do, so it probably exaggerates differences between layers. The slab's free faces can set its gap. The melt's height is fixed by an assumed volume for each oxide, which the added thickness mostly repeats.", "note": "This is one small glass. Its step scatters from glass to glass by 0.6 to 1.2 V, depending on the layer, so only the mean of many is a prediction. A state's shares are as the DFT code divides it among the atoms, and another division would give other shares.", "zero_of_the_shifts": "The blank only adds HfO₂ to HfO₂, which should shift nothing, yet its vacuum step lies 0.26 ± 0.05 V from that of the stack with no layer, for an unknown cause. So the zero of these shifts is unsure by about that much, and those from the blank were mostly more negative than the measured ones.", "threshold_shift_of_all_cells_V": {"mean": -0.759, "standard_error": 0.076, "cells": 128, "mean_from_the_stack_with_no_layer": -0.494}, "r2SCAN": {"vacuum_step_hafnia_less_silica_eV": 0.087, "slab_gap_eV": 3.435, "highest_filled_state_shares": {"Si": 0.0, "O": 0.93, "Hf": 0.04, "Ra": 0.03, "Th": 0.01}, "lowest_empty_state_shares": {"Si": 0.24, "O": 0.64, "Hf": 0.0, "Ra": 0.04, "Th": 0.08}, "threshold_shift_V": -2.004, "largest_force_left_eV_per_angstrom": 0.076, "dopants": {"Ra": {"effective_coordination_number": 6.56, "oxygen_bond_angstrom": 2.832, "share_of_its_oxygens_on_Si": 0.37, "share_of_its_oxygens_on_Hf": 0.7}, "Th": {"effective_coordination_number": 5.62, "oxygen_bond_angstrom": 2.323, "share_of_its_oxygens_on_Si": 0.55, "share_of_its_oxygens_on_Hf": 0.41}}, "Si_O_Si_bridges": 39, "oxygens_on_one_Si": 17, "O_O_bonds": 0}, "structure_from_the_learned_potentials": {"cell_angstrom": [10.5, 10.5, 30.0], "elements": "Si Si O O Si O Si O O O O O Si O O O Si O O O O Si O O Si O O O O O Si O O O O O O Si O O Si O O O Si O O O O O O Si O Si O O O Si O Si Si O Si Si Si Si Si O Si O Si O O O O Hf O Hf O O Hf O O Hf Hf Hf O Hf Hf O Hf O O O O O O O O Hf Hf O O O Hf Hf O Hf O O O O O Hf O O Hf Hf O O O Hf O O O O O Hf O O O Hf Hf O O O O Hf Hf Hf O O O O O O Ra O Th O Ra Th O Ra Th O O O O O O Ra O Th", "tags": "11101100101010010100111100111001100011101110011100100000011110100000011022212222111112112111122221212221221222112112221111211121112221221121212111111111111111111111", "positions_angstrom": [[1.437, 0.554, 14.698], [9.086, 4.278, 9.052], [9.007, 7.634, 10.137], [8.092, 8.083, 7.799], [2.24, 3.048, 9.729], [2.769, 1.363, 14.209], [3.524, 4.917, 7.824], [3.116, 3.634, 6.88], [4.745, 0.067, 10.687], [4.098, 6.416, 5.333], [5.594, 2.833, 11.24], [0.769, 2.7, 5.903], [4.976, 8.083, 13.821], [2.774, 8.664, 6.303], [2.64, 6.227, 7.466], [7.342, 1.428, 9.968], [5.498, 5.743, 5.965], [1.33, 3.566, 10.976], [1.29, 6.825, 5.377], [4.812, 10.078, 5.897], [3.72, 7.361, 12.964], [3.339, 6.953, 11.428], [3.327, 8.248, 10.434], [3.078, 2.003, 10.633], [6.309, 0.128, 6.091], [5.06, 5.32, 7.471], [8.98, 0.501, 16.124], [1.612, 9.525, 15.106], [3.154, 4.338, 9.3], [6.863, 2.955, 7.534], [2.055, 2.389, 6.86], [5.039, 2.057, 8.938], [2.75, 6.96, 16.591], [10.346, 6.828, 7.718], [1.585, 2.335, 8.418], [8.13, 5.674, 8.812], [7.732, 8.748, 15.896], [7.368, 2.593, 11.14], [6.027, 8.572, 12.662], [6.619, 6.899, 5.909], [8.012, 9.997, 16.985], [8.224, 3.693, 10.305], [5.713, 8.426, 9.553], [3.594, 10.123, 8.332], [2.75, 7.057, 6.072], [10.377, 5.052, 9.709], [4.585, 5.836, 11.073], [7.896, 2.267, 12.572], [6.418, 1.572, 5.332], [9.166, 7.465, 5.477], [8.172, 6.203, 15.653], [3.431, 10.082, 6.725], [10.021, 4.987, 5.966], [7.791, 7.989, 6.192], [2.642, 0.963, 6.362], [6.151, 4.342, 5.358], [6.517, 0.387, 7.676], [5.004, 4.462, 11.958], [0.33, 1.013, 13.603], [4.373, 9.29, 9.653], [4.598, 1.629, 10.414], [9.66, 3.036, 7.887], [0.702, 5.094, 11.122], [9.029, 7.041, 8.638], [10.364, 6.546, 6.107], [6.956, 3.012, 5.901], [6.589, 1.735, 8.561], [8.534, 3.008, 5.504], [9.867, 3.431, 6.312], [6.646, 0.3, 17.231], [6.949, 7.238, 15.94], [7.341, 9.453, 5.638], [5.948, 7.406, 24.662], [8.341, 9.155, 22.655], [3.141, 0.405, 24.61], [2.954, 4.938, 17.025], [5.619, 2.156, 22.851], [9.758, 0.402, 23.14], [5.948, 0.406, 24.663], [3.091, 9.156, 22.653], [3.098, 8.925, 16.512], [1.77, 3.831, 20.743], [1.359, 6.168, 19.664], [3.101, 2.263, 20.558], [2.946, 5.552, 20.634], [7.092, 9.155, 24.24], [0.918, 4.925, 17.232], [9.512, 2.488, 16.356], [4.506, 7.405, 23.136], [2.308, 3.167, 18.289], [5.29, 7.278, 19.157], [10.286, 3.725, 14.922], [1.792, 0.996, 19.768], [5.619, 5.655, 22.85], [3.09, 2.156, 22.653], [0.699, 0.402, 24.666], [3.09, 5.658, 22.654], [2.865, 4.044, 15.291], [8.389, 3.906, 24.614], [8.353, 5.548, 20.46], [1.844, 5.652, 24.241], [5.948, 3.906, 24.664], [0.369, 9.154, 22.853], [1.533, 9.603, 17.745], [7.093, 5.654, 24.241], [1.844, 2.153, 24.24], [3.678, 0.533, 17.113], [7.093, 2.154, 24.241], [0.698, 3.903, 24.668], [3.139, 3.905, 24.609], [6.289, 7.146, 17.387], [4.115, 7.268, 20.933], [8.34, 2.156, 22.656], [8.331, 9.316, 20.429], [8.716, 9.408, 18.35], [3.14, 7.406, 24.612], [9.756, 7.403, 23.141], [4.507, 3.906, 23.136], [4.176, 0.471, 21.036], [9.594, 3.913, 20.968], [7.328, 3.404, 19.713], [5.508, 4.034, 19.093], [0.368, 5.653, 22.854], [7.314, 0.658, 20.185], [6.48, 5.786, 19.886], [9.195, 7.454, 20.866], [0.368, 2.154, 22.856], [1.945, 1.137, 17.788], [4.382, 3.999, 20.96], [9.345, 5.462, 18.811], [0.7, 7.403, 24.665], [1.845, 9.152, 24.24], [9.756, 3.903, 23.142], [0.936, 1.515, 16.04], [8.389, 7.406, 24.615], [8.39, 0.404, 24.613], [9.811, 2.523, 18.465], [8.711, 2.104, 20.332], [4.508, 0.407, 23.138], [0.528, 4.29, 19.101], [5.619, 9.156, 22.85], [9.692, 0.307, 20.976], [8.34, 5.657, 22.656], [1.9, 6.196, 11.237], [4.642, 2.227, 19.184], [4.418, 9.121, 14.915], [1.797, 8.951, 20.346], [4.0, 5.609, 18.87], [7.006, 7.158, 11.128], [10.47, 4.934, 12.534], [10.359, 7.286, 17.097], [8.462, 4.816, 13.889], [7.855, 3.139, 15.562], [5.211, 2.138, 15.426], [5.344, 0.126, 19.108], [6.483, 8.667, 19.992], [6.485, 4.853, 12.42], [4.968, 4.056, 17.178], [3.776, 3.939, 12.765], [5.857, 7.007, 14.734], [4.108, 8.737, 18.391], [8.608, 10.23, 13.405], [8.305, 6.784, 12.767], [1.676, 3.297, 13.665]]}, "structure_after_r2SCAN": {"cell_angstrom": [10.5, 10.5, 30.0], "elements": "Si Si O O Si O Si O O O O O Si O O O Si O O O O Si O O Si O O O O O Si O O O O O O Si O O Si O O O Si O O O O O O Si O Si O O O Si O Si Si O Si Si Si Si Si O Si O Si O O O O Hf O Hf O O Hf O O Hf Hf Hf O Hf Hf O Hf O O O O O O O O Hf Hf O O O Hf Hf O Hf O O O O O Hf O O Hf Hf O O O Hf O O O O O Hf O O O Hf Hf O O O O Hf Hf Hf O O O O O O Ra O Th O Ra Th O Ra Th O O O O O O Ra O Th", "tags": "11101100101010010100111100111001100011101110011100100000011110100000011022212222111112112111122221212221221222112112221111211121112221221121212111111111111111111111", "positions_angstrom": [[1.325, 0.508, 14.397], [9.07, 4.27, 9.042], [9.03, 7.644, 10.115], [8.092, 8.083, 7.799], [2.234, 3.054, 9.723], [2.674, 1.328, 13.973], [3.524, 4.917, 7.824], [3.116, 3.634, 6.88], [4.76, 0.08, 10.657], [4.098, 6.416, 5.333], [5.57, 2.839, 11.167], [0.769, 2.7, 5.903], [4.89, 8.133, 13.689], [2.774, 8.664, 6.303], [2.64, 6.227, 7.466], [7.345, 1.432, 9.951], [5.498, 5.743, 5.965], [1.293, 3.6, 10.921], [1.29, 6.825, 5.377], [4.812, 10.078, 5.897], [3.636, 7.382, 12.868], [3.28, 6.994, 11.337], [3.271, 8.302, 10.368], [3.054, 1.986, 10.603], [6.309, 0.128, 6.091], [5.06, 5.32, 7.471], [8.77, 0.526, 15.852], [1.472, 9.482, 14.813], [3.17, 4.327, 9.291], [6.863, 2.955, 7.534], [2.055, 2.389, 6.86], [5.023, 2.051, 8.893], [2.659, 7.024, 16.311], [10.346, 6.828, 7.718], [1.585, 2.335, 8.418], [8.13, 5.674, 8.812], [7.605, 8.757, 15.662], [7.337, 2.599, 11.126], [5.925, 8.634, 12.524], [6.619, 6.899, 5.909], [7.816, 10.026, 16.737], [8.228, 3.683, 10.295], [5.678, 8.428, 9.475], [3.594, 10.123, 8.332], [2.75, 7.057, 6.072], [10.382, 5.052, 9.616], [4.53, 5.905, 10.945], [7.82, 2.261, 12.563], [6.418, 1.572, 5.332], [9.166, 7.465, 5.477], [8.034, 6.214, 15.562], [3.431, 10.082, 6.725], [10.021, 4.987, 5.966], [7.791, 7.989, 6.192], [2.642, 0.963, 6.362], [6.151, 4.342, 5.358], [6.517, 0.387, 7.676], [4.937, 4.525, 11.824], [0.258, 0.966, 13.271], [4.361, 9.309, 9.636], [4.58, 1.637, 10.378], [9.66, 3.036, 7.887], [0.66, 5.14, 11.047], [9.029, 7.041, 8.638], [10.364, 6.546, 6.107], [6.956, 3.012, 5.901], [6.589, 1.735, 8.561], [8.534, 3.008, 5.504], [9.867, 3.431, 6.312], [6.438, 0.302, 16.975], [6.819, 7.265, 15.779], [7.341, 9.453, 5.638], [5.684, 7.531, 24.394], [8.076, 9.28, 22.387], [2.876, 0.53, 24.342], [2.828, 5.013, 16.768], [5.355, 2.281, 22.583], [9.493, 0.527, 22.872], [5.684, 0.532, 24.394], [2.827, 9.282, 22.385], [2.958, 8.988, 16.301], [1.546, 3.952, 20.439], [1.161, 6.295, 19.356], [2.883, 2.38, 20.272], [2.723, 5.669, 20.362], [6.828, 9.28, 23.972], [0.784, 5.019, 16.942], [9.318, 2.47, 16.128], [4.242, 7.531, 22.867], [2.143, 3.254, 18.016], [5.081, 7.382, 18.955], [10.111, 3.675, 14.693], [1.598, 1.111, 19.473], [5.355, 5.78, 22.582], [2.826, 2.282, 22.385], [0.434, 0.528, 24.398], [2.826, 5.784, 22.385], [2.749, 4.037, 15.074], [8.124, 4.032, 24.346], [8.171, 5.667, 20.178], [1.58, 5.778, 23.972], [5.684, 4.032, 24.396], [0.105, 9.28, 22.584], [1.373, 9.703, 17.448], [6.829, 5.78, 23.972], [1.579, 2.279, 23.972], [3.508, 0.638, 16.874], [6.829, 2.28, 23.973], [0.434, 4.029, 24.4], [2.875, 4.031, 24.34], [6.088, 7.234, 17.187], [3.877, 7.379, 20.686], [8.076, 2.282, 22.388], [8.118, 9.426, 20.168], [8.528, 9.465, 18.1], [2.876, 7.531, 24.343], [9.492, 7.528, 22.872], [4.243, 4.032, 22.868], [3.945, 0.599, 20.776], [9.37, 4.028, 20.712], [7.156, 3.507, 19.39], [5.331, 4.143, 18.836], [0.104, 5.779, 22.586], [7.119, 0.771, 19.892], [6.284, 5.888, 19.663], [8.994, 7.573, 20.613], [0.104, 2.279, 22.587], [1.762, 1.227, 17.5], [4.156, 4.119, 20.707], [9.155, 5.57, 18.534], [0.436, 7.529, 24.397], [1.581, 9.278, 23.971], [9.492, 4.028, 22.873], [0.779, 1.507, 15.709], [8.125, 7.531, 24.347], [8.125, 0.529, 24.345], [9.639, 2.588, 18.189], [8.513, 2.218, 20.06], [4.244, 0.532, 22.869], [0.337, 4.413, 18.788], [5.354, 9.282, 22.582], [9.472, 0.426, 20.711], [8.076, 5.783, 22.387], [1.852, 6.238, 11.117], [4.459, 2.345, 18.937], [4.342, 9.193, 14.755], [1.526, 9.089, 20.1], [3.812, 5.706, 18.618], [6.954, 7.193, 11.074], [10.38, 5.007, 12.417], [10.262, 7.417, 16.872], [8.334, 4.84, 13.821], [7.685, 3.254, 15.434], [5.05, 2.154, 15.211], [5.132, 0.239, 18.868], [6.264, 8.792, 19.755], [6.442, 4.902, 12.217], [4.828, 4.167, 16.928], [3.719, 3.978, 12.607], [5.759, 7.017, 14.546], [3.921, 8.831, 18.161], [8.61, 10.003, 13.23], [8.218, 6.891, 12.728], [1.542, 3.246, 13.524]]}, "run_times": ["melt and quench of 2 cells with the learned potential PET-MAD, 64 runs (164 atoms): 2,146 to 8,077 s each on 4 vCPUs (AMD EPYC, Intel Xeon).", "r²SCAN relaxation, 128 runs (164 atoms): 296 to 2,464 s each on 16 vCPUs (AMD EPYC, Intel Xeon).", "HSE06 single point, 4 runs (164 atoms): 992 to 1,272 s each on 16 vCPUs (Intel Xeon)."]}